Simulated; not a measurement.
{"formula": "CaSbTe2F", "space_group": "P4/nmm", "property": "relaxed structure and formation energy", "method": {"name": "r²SCAN+rVV10", "program": "dft", "known_error": "On layered crystals in our tests, it missed measured formation enthalpies by 0.08 eV per atom and volumes by 1.9% on average. Its competing phases and elements may have used any of our builds. Put on one zero, their energies agreed within 0.13 meV per atom in nine of ten, but about one magnetic run in fifty ended in another state."}, "notes": ["The values with spin–orbit coupling rest on a further run, with no atom moved. All the others leave it out.", "The hull is built from a list of measured and predicted phases of these elements, in the same method. Most of those were relaxed by a learned potential and then loosely by DFT, which in a few left the potential's cell as it was.", "A label such as Te1 counts that element's sites, in the structure's order.", "The formation energy is relative to fcc Ca, rhombohedral Sb, trigonal Te and F₂ molecules.", "Our list of phases has no other structure of this formula, so none was compared."], "caution": "Some of these results are doubtful; see the notes after them.", "values": {"formation_energy_eV_per_atom": -1.659, "energy_above_hull_meV_per_atom": 77, "cohesive_energy_eV_per_atom": 3.84, "band_gap_eV": 0.0, "states_at_fermi_level_per_eV_per_atom": 0.019, "unenhanced_sommerfeld_coefficient_mJ_per_K2_per_mol_of_atoms": 0.04, "density_g_per_cm3": 5.43, "volume_Å3_per_atom": 26.66, "magnetic_order": "none", "formation_energy_with_spin_orbit_eV_per_atom": -1.655, "band_gap_with_spin_orbit_eV": 0.0, "states_at_fermi_level_with_spin_orbit_per_eV_per_atom": 0.017, "dimensions_of_bonding": 2, "is_polar": false, "nearest_neighbours_Å": {"Ca–F": 2.42, "Sb–Te": 2.76}, "neighbours": {"Ca": "4 F at 2.42 Å and 4 Te at 3.32 Å [1 more Te at 3.91 Å]", "Sb": "5 Te (1 at 2.76 and 4 at 3.01 Å) [SbTe₅ square pyramid]", "Te1": "4 Sb at 3.01 Å", "Te2": "1 Sb at 2.76 Å and 4 Ca at 3.32 Å", "F": "4 Ca at 2.42 Å"}, "shortest_distances_of_other_pairs_Å": {"Ca–Ca": 3.83}, "lowest_mixture_of_other_formulas": [{"formula": "Sb2Te3", "space_group": "R-3m", "share_of_atoms": 0.5, "formation_energy_eV_per_atom": -0.128, "structure_is_from": "the Materials Project"}, {"formula": "CaF2", "space_group": "Fm-3m", "share_of_atoms": 0.3, "formation_energy_eV_per_atom": -4.289, "structure_is_from": "the Materials Project"}, {"formula": "CaTe", "space_group": "Fm-3m", "share_of_atoms": 0.2, "formation_energy_eV_per_atom": -1.927, "structure_is_from": "the Materials Project"}], "energy_above_that_mixture_meV_per_atom": 77}, "structure": {"origin_choice": 2, "cell": {"a": 4.192, "c": 15.173}, "sites": [["Ca", "2c", 0.25, 0.25, 0.0797], ["Sb", "2c", 0.25, 0.25, 0.6404], ["Te", "2c", 0.25, 0.25, 0.3959], ["Te", "2c", 0.25, 0.25, 0.8222], ["F", "2a", 0.75, 0.25, 0]], "relaxed_in": "r²SCAN+rVV10", "before_relaxation": {"source": "a guess, made by putting other elements into a structure that a learned potential had relaxed, and scaling its cell", "space_group": "P4/nmm", "origin_choice": 2, "cell": {"a": 4.238, "c": 15.148}, "sites": [["Ca", "2c", 0.25, 0.25, 0.098], ["Sb", "2c", 0.25, 0.25, 0.6414], ["Te", "2c", 0.25, 0.25, 0.3805], ["Te", "2c", 0.25, 0.25, 0.8154], ["F", "2a", 0.75, 0.25, 0]]}}, "notes_on_the_results": {"notes": ["DFT reaches this structure both by itself and after a learned potential has taken the relaxation's first steps. No distortion of lower symmetry was looked for, except any that an order of spins or orbitals brings, so the crystal may be unstable against one.", "The states at the Fermi level are averaged over about 0.1 eV. The mesh of k-points doesn't resolve so few, so they and the Sommerfeld coefficient are only rough.", "Through its 4 Te and 4 F, Ca shares faces with 4 Ca, edges with 4 Ca, and corners with 4 Ca and 4 Sb. Through its 5 Te, Sb shares edges with 4 Sb, and corners with 4 Ca and 4 Sb (Sb–Te–Sb 159°).", "The strongest bonds, judged by their lengths, form layers, and the shortest contact between those is Sb–Te at 3.71 Å.", "No moments survive from a start with parallel spins.", "Any gap is under 0.05 eV, as the valence and conduction bands touch or nearly do.", "With spin–orbit coupling any gap is at most 0.02 eV.", "Its bands, in r²SCAN+rVV10, touch or overlap only slightly, and that functional can close a real gap."]}, "run_times": {"relaxation_and_ground_state": ["The learned potential PET-MAD, first guess at the structure, which DFT may not use (10 atoms): 13 s on 4 vCPUs (Intel Xeon).", "r²SCAN+rVV10 single point, 4 runs (10 atoms): from 5 s (50 k-points, light settings) to 13 s (32 k-points, spin-polarised) on 4 vCPUs (AMD EPYC), summing to 37 s.", "r²SCAN+rVV10 relaxation, 4 runs (10 atoms): from 13 s (50 k-points, 6 steps) to 28 s (64 k-points, 5 steps) on 4 vCPUs (AMD EPYC), summing to 73 s.", "r²SCAN+rVV10 relaxation, 2 runs (10 atoms, 243 k-points): 12 s (5 steps) and 12 s (2 steps) on 16 vCPUs (AMD EPYC).", "r²SCAN+rVV10 single point with band energies, 2 runs (10 atoms, 98 k-points): 13 s (bands at 79 k-points) and 30 s (bands at 291 k-points) on 16 vCPUs (AMD EPYC).", "r²SCAN+rVV10 single point with band energies, 3 runs (10 atoms, 98 k-points): from 15 s (bands at 24 k-points) to 17 s (bands at 36 k-points) on 4 vCPUs (AMD EPYC), summing to 48 s.", "r²SCAN+rVV10 single point with density of states (10 atoms, 98 k-points, 784-point k-mesh for the density of states): 11 s on 16 vCPUs (AMD EPYC).", "r²SCAN+rVV10+SOC single point with density of states (10 atoms, 98 k-points, 784-point k-mesh for the density of states): 1.9 min on 16 vCPUs (AMD EPYC).", "r²SCAN+rVV10+SOC single point with band energies (10 atoms, 98 k-points, bands at 13 k-points): 14 s on 16 vCPUs (AMD EPYC).", "Together these used 67 vCPU-minutes."]}}